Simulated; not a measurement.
{"formula": "YB6", "space_group": "Pm-3m", "property": "sound speeds, the Debye temperature, and rough estimates of the thermal conductivity", "method": {"name": "Christoffel's equation for sound, starting from the crystal as relaxed in LAK", "program": "VASP 6.6.1", "run_in": "LAK", "by_quantity": ["Debye temperature, longitudinal speed of sound, transverse speed of sound: LAK, from the elastic constants"], "in_general": "The elastic constants, from strained cells in the ground state's own method, give the speeds and the Debye temperature. Cahill's model gives the conductivity of a glass, and Slack's formula a rough one for the crystal, with no scattering calculated and the anharmonicity guessed from Poisson's ratio. In our test on 51 measured crystals, with r²SCAN's elastic constants, Slack's was typically off by a factor of 2.6, either way. The ground state's own program gives the stresses. Our own scripts fit the elastic constants to them, and apply the published formulas."}, "values": {"longitudinal_sound_speed_of_a_polycrystal_in_km/s": 8.86, "shear_sound_speed_of_a_polycrystal_in_km/s": 4.77, "Debye_mean_of_the_sound_speeds_in_km/s": 4.83, "highest_sound_speed_in_any_direction_in_km/s": 11.38, "lowest_sound_speed_in_any_direction_in_km/s": 3.16, "acoustic_impedance_of_a_polycrystal_in_MRayl": 32.8, "Debye_temperature_from_the_elastic_constants_in_K": 670, "least_lattice_thermal_conductivity_at_300_K_by_Cahill's_model_in_W/(m_K)": 1.55, "lattice_thermal_conductivity_at_300_K_by_Slack's_formula_in_W/(m_K)": null}, "structure": {"cell": {"a": 4.101}, "sites": [["Y", "1a", 0, 0, 0], ["B", "6f", 0.1991, 0.5, 0.5]], "relaxed_in": "LAK", "starting_structure": "a calculated one from the Materials Project"}, "notes_on_the_results": {"notes": ["Sound, from the elastic constants by VASP's LAK: in a polycrystal 8.86 km/s lengthwise and 4.77 in shear, from a bulk modulus of 179 GPa, a shear modulus of 84.2 GPa and a density of 3.70 g/cm³. Its acoustic impedance is 32.8 MRayl.", "The three waves' speeds in km/s are 11.38, 3.16 and 3.16 along a. Over all directions they range from 3.16 to 11.38.", "Debye temperature: 670 K, from a mean speed of 4.83 km/s, which is over the single crystal's directions and weights the slowest waves most.", "Cahill's model gives 1.55 W/(m K) at 300 K for the conductivity that its lattice would have as a glass, which is roughly the least that it could have.", "In LAK it is a metal, whose electrons carry and scatter heat, so Slack's estimate is left out."]}, "run_times": {"this_calculation": ["The learned potential PET-OMat, finite-difference Hessian to precondition DFT's relaxation, 2 runs (7 atoms): 5 s each on 4 vCPUs (AMD EPYC).", "VASP, LAK relaxation in a fixed cell for the elastic constants, 2 runs (7 atoms, 17×17×17 k-mesh, 3 steps): 6.9 to 7.5 min each on 16 vCPUs (Intel Xeon).", "Together these used 3.9 vCPU-hours."]}}